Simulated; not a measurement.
{"formula": "CuFe2O4", "space_group": "Imma", "property": "relaxed structure and ground state", "method": {"name": "B3LYP", "program": "dft", "in_general": "The crystal is relaxed with density functional theory in a plane-wave PAW code, using B3LYP, a hybrid functional that was fitted to molecules, with a fifth of exact exchange, with spin. DFT starts from a learned potential's guess (PET-MAD or PET-OMat) where that lies near the starting structure, and from the starting structure too where the guess goes far. A few collinear magnetic orders are tried wherever a moment survives, and the relaxation keeps the starting symmetry unless such an order lowers it. All this is at 0 K, for perfectly ordered crystals, without zero-point energy, spin–orbit coupling, a Hubbard U or long-range dispersion forces. Here r²SCAN relaxes each crystal first and searches its magnetic orders. B3LYP then relaxes it again on a coarser k-mesh, and its energy is corrected to the usual mesh by the change that r²SCAN shows between the two. In HSE06, where we tested it, that leaves an error of about 2 meV per atom in an insulator, and up to 20 in a metal. Where both functionals give a crystal no moments and a gap of over 0.15 eV, and r²SCAN shows that the coarser mesh displaces its structure, that is corrected in the same way.", "caveats": ["CuFe₂O₄ is a mostly inverse spinel, cubic when quenched and tetragonal when cooled slowly, with Cu and Fe mixed on the octahedral sites. This is an ordered model of the wholly inverse one, in Imma."]}, "structure": {"cell": {"a": 5.833, "b": 5.797, "c": 8.97}, "sites": [["Cu", "4a", 0, 0, 0], ["Fe", "4c", 0.25, 0.25, 0.25], ["Fe", "4e", 0, 0.25, 0.6098], ["O", "8h", 0, 0.0141, 0.2687], ["O", "8i", 0.2319, 0.25, 0.0151]], "relaxed_in": "B3LYP", "starting_structure": "a guess, made by putting its elements into the structure of NiFe2O4 from the Materials Project", "before_relaxation": {"space_group": "Imma", "cell": {"a": 5.936, "b": 5.939, "c": 8.341}, "sites": [["Cu", "4a", 0, 0, 0], ["Fe", "4c", 0.25, 0.25, 0.25], ["Fe", "4e", 0, 0.25, 0.6225], ["O", "8h", 0, 0.0135, 0.2477], ["O", "8i", 0.2404, 0.25, 0.0084]]}}, "values": {"volume_Å3_per_atom": 10.83, "density_g_per_cm3": 5.24, "formation_energy_eV_per_atom": -1.492, "band_gap_eV": 2.49, "least_direct_gap_eV": 2.68, "magnetic_order": "ferrimagnetic", "net_spin_moment_μB_per_formula_unit": 1.0, "largest_atomic_spin_moment_μB": 3.92}, "notes_on_the_results": {"notes": ["Relaxed CuFe₂O₄: space group Imma, 14 atoms in the primitive cell, 10.83 Å³ per atom, 5.24 g/cm³", "Neighbours: Cu has 6 O (4 at 1.99 and 2 at 2.41 Å) [CuO₆ octahedron, uneven bonds, angles 85 to 95°]. Fe1 has 6 O (4 at 2.01 and 2 at 2.11 Å) [FeO₆ octahedron, angles 86 to 94°]. Fe2 has 4 O (2 at 1.88 and 2 at 1.92 Å) [FeO₄ tetrahedron]. O1 has 3 Fe (1 at 1.88 and 2 at 2.01 Å) and 1 Cu at 2.41 Å. O2 has 2 Fe at 1.92 and 2.11 Å and 2 Cu at 1.99 Å. The shortest Cu–Cu distance is 2.90 Å, Fe–Fe 2.92 Å and Cu–Fe 3.04 Å.", "Formation energy: −1.492 eV per atom, from fcc Cu (space group Fm-3m), ferromagnetic bcc Fe (space group Im-3m) and O₂ molecules.", "Magnetism: ferrimagnetic, with a net moment of 1.00 μB per formula unit (μ₀M = 0.154 T). Spins are parallel out to 3.04 Å, and opposed in all of the Cu–Fe2 pairs at 3.40 Å and in all of the Fe1–Fe2 pairs at 3.48 Å. The moments within atomic spheres, whose radii are about 0.4 of each atom's shortest bond and so grow with it, are Cu 0.69, Fe1 3.92, Fe2 −3.70, O1 0.05, O2 0.07 μB. r²SCAN searched the magnetic orders from 29 collinear starts, and its best with opposed spins was then relaxed in B3LYP, as were parallel spins. In B3LYP it lies 161 meV per Cu or Fe atom below them. In r²SCAN itself, the best order with opposed spins lies 213 meV per Cu or Fe atom below parallel spins.", "r²SCAN had relaxed the crystal to 10.46 Å³ per atom.", "Band gap (B3LYP): 2.49 eV, from the top of the valence bands at Γ in the majority spin to the bottom of the conduction bands at Γ in the other. The least direct gap within one spin is 2.68 eV, at Γ. On this structure r²SCAN's gap is 0.66 eV, from a point near k = (0.36, 0, 0) to Γ, and its least direct gap within one spin is 0.69 eV. Here k is in the reciprocal axes of the conventional cell."]}, "run_times": {"this_calculation": ["The learned potential PET-OMat, first guess at the structure, which DFT may not use (14 atoms): 7 s on 4 vCPUs (AMD EPYC).", "r²SCAN single point, 23 runs: from 4 s (14 atoms, 72 k-points, light settings) to 54 s (14 atoms, 72 k-points, spin-polarised, light settings) on 4 vCPUs, summing to 5.8 min.", "r²SCAN single point, 15 runs (spin-polarised): from 6 s (14 atoms, 245 k-points) to 34 s (28 atoms, 54 k-points, light settings) on 16 vCPUs, summing to 3.3 min.", "r²SCAN relaxation (14 atoms, 5×5×5 k-mesh, spin-polarised, 7 steps): 47 s on 16 vCPUs (AMD EPYC).", "r²SCAN single point (14 atoms, 72 k-points, spin-polarised, light settings): 10 s on 4 vCPUs (AMD EPYC).", "r²SCAN relaxation (14 atoms, 5×5×5 k-mesh, spin-polarised, 6 steps): 10 s on 16 vCPUs (Intel Xeon).", "B3LYP single point, 3 runs (14 atoms, 48 k-points, spin-polarised): 23 to 39 s each on 16 vCPUs, summing to 99 s.", "PBEsol+U single point, 4 runs (14 atoms, 16 k-points, spin-polarised): 4 to 5 s each on 4 vCPUs (AMD EPYC), summing to 17 s.", "PBEsol+U search for the lowest filling of the orbitals, 2 runs (14 atoms, 16 k-points, spin-polarised, light settings): 6 to 12 s each on 4 vCPUs (Intel Xeon).", "B3LYP single point, 2 runs (14 atoms, 48 k-points, spin-polarised): 61 s to 1.8 min each on 16 vCPUs (AMD EPYC).", "B3LYP relaxation, 2 runs (14 atoms, 48 k-points, spin-polarised, 6 steps): 66 s to 2.0 min each on 16 vCPUs.", "r²SCAN single point with band energies, 3 runs (14 atoms, 245 k-points, spin-polarised): from 10 s (bands at 15 k-points) to 18 s (bands at 155 k-points) on 16 vCPUs, summing to 43 s.", "B3LYP single point with band energies (14 atoms, 48 k-points, bands at 3 k-points, spin-polarised): 25 s on 16 vCPUs (AMD EPYC).", "Together these used 3.9 vCPU-hours."]}}